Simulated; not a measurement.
{"formula": "Cd3Ga2Te6", "space_group": "C2", "property": "orbital make-up of the electronic states", "method": {"name": "r²SCAN+rVV10, with Löwdin's projections of the states", "program": "our DFT code", "known_error": "In our tests on 61 crystals, our DFT code and VASP agreed within 0.05 eV on a centre and 1 point on a share nine times in ten, but another choice of orbitals often changes a share by 10 to 60% of itself, and typically moves a centre by 0.1 eV, or by 0.3 for an early metal's d and 0.7 for a metal's p."}, "notes": ["Our DFT code projects the states on free atoms' orbitals, made orthogonal by Löwdin's method, and our own script averages over energy, so counts and shares are approximate.", "A shell's centre is the mean energy of the middle 80% of its filled states, over all its element's atoms, and its marks are the means around their 10% and 90% points. Its count includes its share of the bonds, so a formally empty shell has one too.", "In our tests against measurement (in arXiv:1505.05245 and arXiv:2007.11150), r²SCAN put the d states of Zn and Cd 1.6 to 3.2 eV too high.", "Energies are from the valence-band top, and states are counted down to −17 eV. A shell may have gaps between its marks, so its centre is a mean and needn't be a level. Weight in a distant band can pull a mark far out, and the centre too.", "The shares of the highest filled and the lowest empty state are means over any states that are degenerate with them. Those within 0.3 eV can differ, since a flatter band nearby can outweigh that state.", "The rest of the states lies in shells that aren't named, such as most elements' outer s, or in no orbital, as between the atoms. Most metals' empty p shells aren't projected on, so their neighbours' counts and shares take in part of that weight.", "These states are calculated without spin–orbit coupling, which would split Te 5p.", "The remaining notes are on the crystal's structure and ground state.", "Without spin–orbit coupling, a narrow gap in r²SCAN+rVV10 of a compound of Sb, Te, Hg or Tl can be too wide as well as too narrow.", "With spin–orbit coupling a gap in r²SCAN+rVV10 is usually too narrow, so it needn't be nearer the real one than the gap without."], "values": {"filled_shells": {"Cd 4d": {"electrons_per_atom": 10.0, "centre_eV": -8.49, "lower_mark_eV": -8.7, "upper_mark_eV": -8.3}, "Ga 4s": {"electrons_per_atom": 1.1, "centre_eV": -7.03, "lower_mark_eV": -11.8, "upper_mark_eV": -4.7}, "Ga 4p": {"electrons_per_atom": 1.9, "centre_eV": null, "lower_mark_eV": null, "upper_mark_eV": -1.7}, "Te 5s": {"electrons_per_atom": 1.8, "centre_eV": -10.92, "lower_mark_eV": -11.8, "upper_mark_eV": -6.7}, "Te 5p": {"electrons_per_atom": 4.6, "centre_eV": -2.23, "lower_mark_eV": -5.0, "upper_mark_eV": -0.6}}, "shares_within_0.3_eV_of_the_valence_band_top_percent": {"Te 5p": 92, "Cd 4d": 2, "Te 5s": 1, "Ga 4p": 1, "the rest": 4}, "shares_within_0.3_eV_of_the_conduction_band_bottom_percent": {"Te 5p": 36, "Ga 4s": 31, "Te 5s": 9, "Ga 4p": 6, "the rest": 17}, "shares_of_the_highest_filled_state_percent": {"Te 5p": 93, "Cd 4d": 2, "Te 5s": 1, "Ga 4p": 1, "the rest": 3}, "shares_of_the_lowest_empty_state_percent": {"Ga 4s": 30, "Te 5p": 28, "Te 5s": 17, "Ga 4p": 1, "the rest": 24}}, "structure": {"cell": {"a": 14.082, "b": 6.208, "c": 8.802, "beta": 110.24}, "sites": [["Cd", "2a", 0, 0, 0], ["Cd", "4c", 0.158, 0.4632, 0.8122], ["Ga", "4c", 0.1691, 0.4585, 0.3437], ["Te", "4c", 0.014, 0.2037, 0.2889], ["Te", "4c", 0.1576, 0.7447, 0.5612], ["Te", "4c", 0.1677, 0.6994, 0.0926]], "relaxed_in": "r²SCAN+rVV10", "starting_structure": "a calculated one from the Alexandria database"}, "ground_state": {"method": "r²SCAN+rVV10", "program": "our DFT code", "energy_above_hull_meV_per_atom": 18, "magnetic_order": "none"}, "notes_on_the_results": {"notes": ["Part of Ga 4p lies far down, among the s bands, which pull its lower mark down to −11.1 eV, and can pull its centre too, which comes out at −4.79 eV, so neither is given as a value."]}, "run_times": {"this_property": ["Our DFT code, r²SCAN+rVV10 single point with density of states (11 atoms, 75 k-points, 700-point k-mesh for the density of states): 1.9 min on 16 vCPUs (Intel Xeon)."]}}